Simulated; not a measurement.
{"formula": "Zr3Cr2Mn7", "space_group": "R-3m", "property": "Bader charges", "method": {"name": "r²SCAN, with Bader's analysis of the density", "program": "our DFT code", "known_error": "In our tests on over 100 crystals, our DFT code's and VASP's mean charges of an element differed by 0.01 e in the median, and by about 0.3 e at most, in perchlorates, where our DFT code's match a calculation with all the electrons."}, "notes": ["Sites are numbered by element in the order of the structure's list, and are given only where an element's atoms differ by 0.05 e or more.", "A Bader charge is not an oxidation state: in a salt it's usually smaller, and in an alloy it also counts how the atoms share the space.", "Our own script averages the atoms' charges, and gives any maximum of the density on a bond between two like atoms of a non-metal or metalloid to those atoms.", "Electrons between the atoms, as in an electride, count as an atom's unless the density has a maximum there.", "The remaining notes are on the crystal's structure and ground state.", "r²SCAN puts the magnetic metals Cr, Fe and Co too low in energy beside many of their compounds, so one that has been made can seem unstable, most of all where that element is among its competing phases.", "r²SCAN can give a metal moments that are too large, or that the real one lacks, and can choose the wrong order.", "r²SCAN's large moments on Mn made several metals' volumes over 5% too large in our tests."], "structure": {"cell": {"a": 5.276, "c": 24.026}, "sites": [["Zr", "3a", 0, 0, 0], ["Zr", "6c", 0, 0, 0.1428], ["Cr", "6c", 0, 0, 0.3337], ["Mn", "3b", 0, 0, 0.5], ["Mn", "18h", 0.1646, 0.8354, 0.2493]], "relaxed_in": "r²SCAN", "starting_structure": "a calculated one from the Alexandria database"}, "values": {"mean_charges_e": {"Zr": 1.27, "Cr": -0.17, "Mn": -0.49}, "charges_of_unlike_sites_e": {"Zr1": 1.39, "Zr2": 1.21}, "mean_basin_volumes_Å3": {"Zr": 16.2, "Cr": 15.3, "Mn": 16.2}}, "ground_state": {"method": "r²SCAN", "program": "our DFT code", "energy_above_hull_meV_per_atom": 101, "magnetic_order": "ferrimagnetic"}, "run_times": {"this_property": ["Our DFT code, r²SCAN single point with Bader charges (12 atoms, 500 k-points, spin-polarised): 41 s on 16 vCPUs (AMD EPYC)."]}}